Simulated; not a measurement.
{"formula": "Ba3PbTe4", "space_group": "Pmmm", "property": "refractive index and optical absorption", "method": {"name": "r²SCAN with spin–orbit coupling, by independent particles, with the shift that would give HSE06's gap without the coupling, and without excitons, local fields or phonons", "program": "dft", "known_error": "In our tests it missed 15 measured gaps of compounds of Tl, Pb or Bi by 0.4 eV on average, mostly too low, and eight refractive indices were 4% too high."}, "notes": ["Each transition is smeared by 0.1 eV, which limits how well an onset is placed.", "The remaining notes are on the crystal's structure and ground state.", "Without spin–orbit coupling, the gap in r²SCAN+rVV10 of a compound of Pb, Bi or Po can be far wider than the real one, as it is in PbTe and Bi₂Te₃.", "With spin–orbit coupling a gap in r²SCAN+rVV10 is usually too narrow, so it needn't be nearer the real one than the gap without."], "structure": {"cell": {"a": 4.871, "b": 6.901, "c": 9.76}, "sites": [["Ba", "1a", 0, 0, 0], ["Ba", "2t", 0.5, 0.5, 0.2542], ["Pb", "1c", 0, 0, 0.5], ["Te", "1e", 0, 0.5, 0], ["Te", "1g", 0, 0.5, 0.5], ["Te", "2s", 0.5, 0, 0.2633]], "relaxed_in": "r²SCAN+rVV10", "starting_structure": "a calculated one, made by putting other elements into a structure from the Materials Project or the Crystallography Open Database and relaxing it with the learned potential PET-OMat"}, "values": {"refractive_index_at_long_wavelengths": 2.79, "electronic_permittivity": 7.82, "refractive_index_at_589_nm": 3.63, "refractive_index_at_589_nm_by_polarisation": {"along a": 3.51, "along b": 4.05, "along c": 3.33}, "birefringence_at_long_wavelengths": 0.226, "birefringence_at_589_nm": 0.716, "abbe_number": null, "onset_of_direct_absorption_at_1_per_μm_eV": 1.81, "onset_above_band_gap_eV": 0.19, "onset_of_direct_absorption_at_10_per_μm_eV": 1.93, "direct_absorption_at_589_nm_per_μm": 24, "efficiency_of_an_ideal_solar_cell_0.5_μm_thick_by_direct_absorption_percent": 23.5}, "ground_state": {"method": "r²SCAN+rVV10", "program": "dft", "energy_above_hull_meV_per_atom": 29, "magnetic_order": "none"}, "notes_on_the_results": {"notes": ["Every transition is moved up by 0.21 eV, which without the coupling would make the least direct gap 2.20 eV, as in HSE06. The coupling narrows r²SCAN's least direct gap by 0.39 eV, to 1.60 eV, which the shift makes 1.81 eV. It narrows r²SCAN's band gap by 0.55 eV, and the same change turns the 2.18 eV in HSE06 into 1.63 eV.", "The absorption at 589 nm is rough: near that height above the edge, a sum on this k-mesh without the coupling is up to 30% off the converged absorption.", "Some polarisation reaches 1 per μm at 1.81 eV, and at 2.01 eV all of them do, a spread of 0.19 eV. By axis, it is first reached at 1.84 eV along a, 1.81 eV along b and 2.01 eV along c.", "Up to 9 eV, the mean ε₂, smoothed by 0.1 eV, has peaks of 7.3 at 2.1 eV and 8.4 at 3.9 eV.", "Light of 589 nm lies above the direct gap, so the index there is the real part of a complex one, which we haven't tested and which can change fast with the wavelength. The mean index doesn't rise from 656 nm to 486, where it is 3.75 and 3.11, so it has no Abbe number.", "The mean indices, the absorption, its onsets and the efficiency are from n and k averaged over the three principal polarisations, whose permittivities are the eigenvalues of the complex tensor. The electronic permittivity is the mean of those eigenvalues in the static limit, and so needn't be the mean index squared. At 589 nm the three polarisations have indices of 3.33, 3.51 and 4.05, and coefficients 4πk/λ of 2.6, 6.4 and 62 per μm. Where the polarisations differ much, a real film or powder can be far from their mean, depending on its grains' size and orientation.", "Sunlight (AM1.5G) offers 24.6 mA/cm² above the band gap of 1.63 eV, of which a film 500 nm thick on a mirror, with no reflection at its front, absorbs 19.2 by direct transitions. With only the radiative loss of a perfect absorber with that gap, a film's efficiency would be 23.5%.", "Without the coupling, by the same functional and shift, absorption would reach 1 per μm at 2.20 eV, which is 0.02 eV above its band gap of 2.18 eV; the spread between polarisations would be 0.39 eV; the index at 589 nm would be 3.34; a film's efficiency would be 18.3%."]}, "run_times": {"this_property": ["r²SCAN single point, 2 runs (8 atoms): 8 s (120 k-points) and 11 s (36 k-points) on 4 vCPUs.", "r²SCAN single point with band energies, 2 runs (8 atoms, 36 k-points): 7 s (bands at 8 k-points) and 13 s (bands at 55 k-points) on 4 vCPUs (Intel Xeon 6975P-C).", "HSE06 single point (8 atoms, 32 k-points): 13 s on 16 vCPUs (AMD EPYC).", "r²SCAN+SOC single point with band energies (8 atoms, 36 k-points, with a search for the band edges over many further k-points): 10 s on 16 vCPUs (AMD EPYC).", "r²SCAN+SOC single point with independent-particle optics (8 atoms, 108 k-points, 2,916-point k-mesh for the optics, 248 bands): 22 min on 16 vCPUs (Intel Xeon).", "r²SCAN single point with independent-particle optics (8 atoms, 108 k-points, 2,916-point k-mesh for the optics, 124 bands): 99 s on 16 vCPUs (Intel Xeon).", "r²SCAN single point with independent-particle optics (8 atoms, 48 k-points, 24-point k-mesh for the optics, 124 bands, k·p interpolation between the k-points): 1.9 min on 4 vCPUs (Intel Xeon).", "Together these used 6.5 vCPU-hours."]}}